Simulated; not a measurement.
{"formula": "CsNi(SeO4)2", "space_group": "R-3", "property": "orbital make-up of the electronic states", "method": {"name": "r²SCAN+U (U = 2.4 eV on Ni), with Löwdin's projections of the states", "program": "our DFT code", "known_error": "In our tests on eleven compounds of Cr to Ni, VASP's U, which acts on other orbitals than our DFT code's, gave the d states 1 to 9 points more of the valence edge, in one made the lowest empty state another band's, and moved the d states' centre up by up to 0.4 eV and the anion's p down by up to 0.6 in the five where those were compared, while another choice of orbitals often changes a share by 10 to 60% of itself."}, "notes": ["Our DFT code projects the states on free atoms' orbitals, made orthogonal by Löwdin's method, and our own script averages over energy, so counts and shares are approximate.", "A shell's centre is the mean energy of the middle 80% of its filled states, over all its element's atoms, and its marks are the means around their 10% and 90% points. Its count includes its share of the bonds, so a formally empty shell has one too.", "What a shell has below the lowest energy that is counted, as in the 2s bands of N, O and F, is left out, so its count can be short.", "Energies are from the valence-band top, and states are counted down to −12 eV, or −17 for Cs 5p. A shell may have gaps between its marks, so its centre is a mean and needn't be a level. Weight in a distant band can pull a mark far out, and the centre too.", "The U lowers the filled states of the shell that it acts on and raises the empty ones, so these figures depend on its size.", "The shares of the highest filled and the lowest empty state are means over any states that are degenerate with them. Those within 0.3 eV can differ, since a flatter band nearby can outweigh that state.", "The rest of the states lies in shells that aren't named, such as most elements' outer s, or in no orbital, as between the atoms. Most metals' empty p shells aren't projected on, so their neighbours' counts and shares take in part of that weight.", "The empty d shell of Cs isn't projected on, so the other atoms' shares take in part of that weight.", "These states are calculated without spin–orbit coupling, which would split Cs 5p and Se 4p.", "The remaining notes are on the crystal's structure and ground state.", "In our tests on oxides, the gap in r²SCAN with a U missed measured ones by 0.5 eV on average, and was about as often too wide as too narrow.", "r²SCAN+U can choose the wrong magnetic order, or give one to a crystal that really has none."], "caution": "The crystal's structure or ground state is in some doubt; see the notes after the results.", "structure": {"cell": {"a": 4.912, "c": 27.463}, "sites": [["Cs", "3a", 0, 0, 0], ["Ni", "3b", 0, 0, 0.5], ["Se", "6c", 0, 0, 0.2272], ["O", "6c", 0, 0, 0.2862], ["O", "18f", 0.0013, 0.3577, 0.1243]], "relaxed_in": "r²SCAN+U (U = 2.4 eV on Ni)", "starting_structure": "a calculated one from the Alexandria database"}, "values": {"filled_shells": {"Cs 5p": {"electrons_per_atom": 6.0, "centre_eV": -5.4, "lower_mark_eV": -5.8, "upper_mark_eV": -4.5}, "Ni 3d": {"electrons_per_atom": 8.0, "centre_eV": -3.1, "lower_mark_eV": -5.4, "upper_mark_eV": -1.0}, "Se 4p": {"electrons_per_atom": 1.4, "centre_eV": -5.37, "lower_mark_eV": -6.7, "upper_mark_eV": -2.5}, "O 2p": {"electrons_per_atom": 4.9, "centre_eV": -2.36, "lower_mark_eV": -6.4, "upper_mark_eV": -0.4}}, "shares_within_0.3_eV_of_the_valence_band_top_percent": {"O 2p": 88, "Ni 3d": 10, "the rest": 2}, "shares_within_0.3_eV_of_the_conduction_band_bottom_percent": {"O 2p": 59, "Ni 3d": 36, "Se 4p": 1, "the rest": 5}, "shares_of_the_highest_filled_state_percent": {"O 2p": 82, "Ni 3d": 15, "the rest": 2}, "shares_of_the_lowest_empty_state_percent": {"O 2p": 58, "Ni 3d": 36, "Se 4p": 1, "the rest": 5}}, "ground_state": {"method": "r²SCAN+U", "program": "our DFT code", "energy_above_hull_meV_per_atom": 57, "magnetic_order": "antiferromagnetic", "kind_of_order_is_decided_in_this_method": false}, "notes_on_the_results": {"notes": ["The highest energy at which Cs 5p holds most of the states is −5.22 eV, with no empty range between that and the next filled states.", "The remaining notes are on the crystal's structure and ground state.", "The magnetic order is undecided, since the lowest states are too close to rank with confidence.", "A distortion to a lower symmetry strains the crystal by up to 2.5% and shifts atoms by up to 0.10 Å, which is averaged out in the structure that is given.", "The electrons with a U may settle in several states, and this is the lowest that a search found in this cell."]}, "run_times": {"this_property": ["Our DFT code, r²SCAN+U single point with density of states (24 atoms, 96 k-points, 504-point k-mesh for the density of states, spin-polarised): 3.2 min on 16 vCPUs (AMD EPYC)."]}}